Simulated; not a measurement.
{"material": "amorphous Si₀.₉Ta₀.₁O₁.₇₆N₀.₂ on 4H-SiC", "family": "amorphous insulators on GaN and silicon carbide", "design": {"channel": "4H-SiC", "host": "Si", "guest": "Ta", "share": 0.1, "nitrogen": 0.1}, "what": "one periodic stack of amorphous Si₀.₉Ta₀.₁O₁.₇₆N₀.₂ and 4H-SiC(0001), with two interfaces", "formula": "Ta4C120H24N8O76Si153", "method": "Quenched from the melt with the learned potential PET-MAD, and partly relaxed in r²SCAN with the channel's inner planes held. The barriers use this stack's line-up, HSE06 edges for the channel, and dielectric-dependent PBE0 edges for the vibrating glass. The channel is two mirrored halves, whose backs are capped with hydrogen and face each other across a gap.", "check_against_measurements": {"summary": "Barriers for holes were compared with 18 photoemission values from three groups, mostly of simple oxides on GaN. A change of insulator within one group's values was 0.63 eV off, against 1.03 eV for predicting no change, but among the metal oxides alone it was hardly better than predicting no change. Barriers for electrons failed the same check (1.6 eV off, no better than no change), and oxynitrides, the interface's own dipole and the other properties are unchecked.", "properties": {"barrier for holes": {"bar": "missed, with an error in a change of 0.63 eV, where 0.5 was allowed and predicting no change gives 1.03", "least_change_taken_as_resolved": "0.65 eV"}}, "failed": {"barrier for electrons": "an error in a change of 1.63 eV, against a bar of 0.50 and 1.60 for predicting no change"}}, "known_limit": "Against 12 measured cases on GaN and SiC, ten of this method's conduction edges were within about 0.8 eV, as often high as low. MgO's was about 3 eV too low, and that of an oxide of Al and Ti 1.5 eV too high. So a change in the barrier for electrons between insulators was no better than predicting none.", "caveats": ["By our own rule, a cell is partly crystallised if its cations' strongest Bragg peak is over half a perfect crystal's. Glassy ones have 0.15 to 0.4 of it, and some lie between.", "The hybrid's gaps of these glasses can miss those of real films by about 2 eV either way. Silica's is 9.9 eV against a measured 8.9 (Afanas'ev and Stesmans, 2000), and MgO's barriers on GaN are 2.3 eV for holes and 0.1 for electrons, against a measured 1.2 and 2.8 (Supardan and colleagues, 2019)."], "against_photoemission": "This very pair wasn't compared. In the check's SiO₂ on 4H-SiC, the insulator's conduction edge over the channel's valence edge is 0.13 eV above one group's measured value, and the barrier for holes is 0.88 eV above one group's measured value. Nitrogen moves the valence edge, and this design may miss by another amount.", "quench_ps": 13.8, "partly_crystallised": false, "strongest_bragg_peak_of_the_cations": 0.279, "barriers_ev": {"electrons": 1.835, "holes": 3.044}, "r2scan_gap_at_one_k_point_ev": 2.527, "largest_force_left_ev_angstrom": 0.13, "structure_from_learned_potential": {"lattice_angstrom": [[9.228, 5.328, 0.0], [-9.228, 5.328, 0.0], [0.0, 0.0, 46.084]], "sites_fractional": [["Si", 0.9976, 0.4915, 0.5958], ["Si", 0.1653, 0.8329, 0.5942], ["Si", 0.9897, 0.988, 0.597], ["Si", 0.1599, 0.3276, 0.5941], ["Si", 0.3278, 0.6663, 0.5936], ["Si", 0.3321, 0.1695, 0.5963], ["Si", 0.5011, 0.5071, 0.5961], ["Si", 0.6617, 0.8323, 0.5929], ["Si", 0.4997, 0.0021, 0.5944], ["Si", 0.6647, 0.3307, 0.5942], ["Si", 0.8333, 0.6643, 0.5935], ["Si", 0.8268, 0.1634, 0.5924], ["C", 0.1603, 0.663, 0.5811], ["C", 0.3326, 0.002, 0.5819], ["C", 0.1605, 0.1595, 0.5828], ["C", 0.3303, 0.4981, 0.5818], ["C", 0.4953, 0.8333, 0.5805], ["C", 0.4989, 0.3369, 0.5826], ["C", 0.6665, 0.6669, 0.5804], ["C", 0.8311, 0.9976, 0.5811], ["C", 0.6625, 0.1655, 0.579], ["C", 0.833, 0.4967, 0.5818], ["C", 0.9988, 0.8315, 0.5806], ["C", 0.9962, 0.3292, 0.58], ["Si", 0.165, 0.6657, 0.5401], ["Si", 0.3334, 0.0008, 0.5404], ["Si", 0.1651, 0.1645, 0.5408], ["Si", 0.3331, 0.4996, 0.5403], ["Si", 0.4991, 0.8337, 0.5397], ["Si", 0.4997, 0.3342, 0.5407], ["Si", 0.6664, 0.6663, 0.5398], ["Si", 0.8336, 0.9996, 0.54], ["Si", 0.6657, 0.1664, 0.5391], ["Si", 0.8336, 0.4992, 0.5403], ["Si", 1.0, 0.8335, 0.5399], ["Si", 0.9994, 0.333, 0.5396], ["C", 0.1667, 0.5, 0.5265], ["C", 0.3333, 0.8333, 0.5265], ["C", 0.1667, 1.0, 0.5265], ["C", 0.3333, 0.3333, 0.5265], ["C", 0.5, 0.6667, 0.5265], ["C", 0.5, 0.1667, 0.5265], ["C", 0.6667, 0.5, 0.5265], ["C", 0.8333, 0.8333, 0.5265], ["C", 0.6667, 1.0, 0.5265], ["C", 0.8333, 0.3333, 0.5265], ["C", 0.0, 0.6667, 0.5265], ["C", 0.0, 0.1667, 0.5265], ["Si", 0.1667, 0.5, 0.4854], ["Si", 0.3333, 0.8333, 0.4854], ["Si", 0.1667, 1.0, 0.4854], ["Si", 0.3333, 0.3333, 0.4854], ["Si", 0.5, 0.6667, 0.4854], ["Si", 0.5, 0.1667, 0.4854], ["Si", 0.6667, 0.5, 0.4854], ["Si", 0.8333, 0.8333, 0.4854], ["Si", 0.6667, 1.0, 0.4854], ["Si", 0.8333, 0.3333, 0.4854], ["Si", 0.0, 0.6667, 0.4854], ["Si", 0.0, 0.1667, 0.4854], ["C", 0.1667, 0.6667, 0.4717], ["C", 0.3333, 0.0, 0.4717], ["C", 0.1667, 0.1667, 0.4717], ["C", 0.3333, 0.5, 0.4717], ["C", 0.5, 0.8333, 0.4717], ["C", 0.5, 0.3333, 0.4717], ["C", 0.6667, 0.6667, 0.4717], ["C", 0.8333, 0.0, 0.4717], ["C", 0.6667, 0.1667, 0.4717], ["C", 0.8333, 0.5, 0.4717], ["C", 0.0, 0.8333, 0.4717], ["C", 0.0, 0.3333, 0.4717], ["Si", 0.1667, 0.6667, 0.4307], ["Si", 0.3333, 0.0, 0.4307], ["Si", 0.1667, 0.1667, 0.4307], ["Si", 0.3333, 0.5, 0.4307], ["Si", 0.5, 0.8333, 0.4307], ["Si", 0.5, 0.3333, 0.4307], ["Si", 0.6667, 0.6667, 0.4307], ["Si", 0.8333, 0.0, 0.4307], ["Si", 0.6667, 0.1667, 0.4307], ["Si", 0.8333, 0.5, 0.4307], ["Si", 0.0, 0.8333, 0.4307], ["Si", 0.0, 0.3333, 0.4307], ["C", 1.0, 0.5, 0.4172], ["C", 0.1667, 0.8333, 0.4172], ["C", 0.0, 0.0, 0.4172], ["C", 0.1667, 0.3333, 0.4172], ["C", 0.3333, 0.6667, 0.4172], ["C", 0.3333, 0.1667, 0.4172], ["C", 0.5, 0.5, 0.4172], ["C", 0.6667, 0.8333, 0.4172], ["C", 0.5, 1.0, 0.4172], ["C", 0.6667, 0.3333, 0.4172], ["C", 0.8333, 0.6667, 0.4172], ["C", 0.8333, 0.1667, 0.4172], ["Si", 1.0, 0.5, 0.3761], ["Si", 0.1667, 0.8333, 0.3761], ["Si", 0.0, 0.0, 0.3761], ["Si", 0.1667, 0.3333, 0.3761], ["Si", 0.3333, 0.6667, 0.3761], ["Si", 0.3333, 0.1667, 0.3761], ["Si", 0.5, 0.5, 0.3761], ["Si", 0.6667, 0.8333, 0.3761], ["Si", 0.5, 1.0, 0.3761], ["Si", 0.6667, 0.3333, 0.3761], ["Si", 0.8333, 0.6667, 0.3761], ["Si", 0.8333, 0.1667, 0.3761], ["C", 0.1667, 0.6667, 0.3624], ["C", 0.3333, 0.0, 0.3624], ["C", 0.1667, 0.1667, 0.3624], ["C", 0.3333, 0.5, 0.3624], ["C", 0.5, 0.8333, 0.3624], ["C", 0.5, 0.3333, 0.3624], ["C", 0.6667, 0.6667, 0.3624], ["C", 0.8333, 0.0, 0.3624], ["C", 0.6667, 0.1667, 0.3624], ["C", 0.8333, 0.5, 0.3624], ["C", 0.0, 0.8333, 0.3624], ["C", 0.0, 0.3333, 0.3624], ["H", 0.1667, 0.6667, 0.3392], ["H", 0.3333, 0.0, 0.3392], ["H", 0.1667, 0.1667, 0.3392], ["H", 0.3333, 0.5, 0.3392], ["H", 0.5, 0.8333, 0.3392], ["H", 0.5, 0.3333, 0.3392], ["H", 0.6667, 0.6667, 0.3392], ["H", 0.8333, 0.0, 0.3392], ["H", 0.6667, 0.1667, 0.3392], ["H", 0.8333, 0.5, 0.3392], ["H", 0.0, 0.8333, 0.3392], ["H", 0.0, 0.3333, 0.3392], ["Si", 0.0055, 0.5044, 0.0001], ["Si", 0.1588, 0.8425, 0.9969], ["Si", 0.0002, 0.0082, 0.0019], ["Si", 0.1681, 0.3471, 0.9974], ["Si", 0.3408, 0.6779, 0.9996], ["Si", 0.3353, 0.1754, 0.9999], ["Si", 0.5002, 0.5041, 0.0006], ["Si", 0.6731, 0.8384, 0.0008], ["Si", 0.5016, 0.0088, 0.0001], ["Si", 0.6745, 0.3422, 0.9994], ["Si", 0.8335, 0.665, 0.001], ["Si", 0.8335, 0.1696, 0.0007], ["C", 0.1702, 0.6773, 0.0115], ["C", 0.3302, 0.0037, 0.0122], ["C", 0.1693, 0.178, 0.0128], ["C", 0.3343, 0.5072, 0.0132], ["C", 0.5058, 0.8422, 0.0133], ["C", 0.5044, 0.3384, 0.0134], ["C", 0.6679, 0.669, 0.0139], ["C", 0.8342, 0.0052, 0.015], ["C", 0.6682, 0.173, 0.0135], ["C", 0.8391, 0.5032, 0.0146], ["C", 0.9971, 0.8373, 0.0138], ["C", 0.0014, 0.3369, 0.0136], ["Si", 0.1673, 0.6693, 0.0538], ["Si", 0.332, 1.0, 0.054], ["Si", 0.1674, 0.1697, 0.0542], ["Si", 0.3329, 0.5008, 0.0543], ["Si", 0.5009, 0.8348, 0.0545], ["Si", 0.5009, 0.334, 0.0545], ["Si", 0.6668, 0.6669, 0.0548], ["Si", 0.8333, 0.0007, 0.0553], ["Si", 0.6669, 0.168, 0.0546], ["Si", 0.8343, 0.5, 0.055], ["Si", 0.9998, 0.8336, 0.0547], ["Si", 0.0006, 0.3338, 0.0545], ["C", 0.1667, 0.5, 0.0682], ["C", 0.3333, 0.8333, 0.0682], ["C", 0.1667, 1.0, 0.0682], ["C", 0.3333, 0.3333, 0.0682], ["C", 0.5, 0.6667, 0.0682], ["C", 0.5, 0.1667, 0.0682], ["C", 0.6667, 0.5, 0.0682], ["C", 0.8333, 0.8333, 0.0682], ["C", 0.6667, 1.0, 0.0682], ["C", 0.8333, 0.3333, 0.0682], ["C", 0.0, 0.6667, 0.0682], ["C", 0.0, 0.1667, 0.0682], ["Si", 0.1667, 0.5, 0.1093], ["Si", 0.3333, 0.8333, 0.1093], ["Si", 0.1667, 1.0, 0.1093], ["Si", 0.3333, 0.3333, 0.1093], ["Si", 0.5, 0.6667, 0.1093], ["Si", 0.5, 0.1667, 0.1093], ["Si", 0.6667, 0.5, 0.1093], ["Si", 0.8333, 0.8333, 0.1093], ["Si", 0.6667, 1.0, 0.1093], ["Si", 0.8333, 0.3333, 0.1093], ["Si", 0.0, 0.6667, 0.1093], ["Si", 0.0, 0.1667, 0.1093], ["C", 0.1667, 0.6667, 0.123], ["C", 0.3333, 0.0, 0.123], ["C", 0.1667, 0.1667, 0.123], ["C", 0.3333, 0.5, 0.123], ["C", 0.5, 0.8333, 0.123], ["C", 0.5, 0.3333, 0.123], ["C", 0.6667, 0.6667, 0.123], ["C", 0.8333, 0.0, 0.123], ["C", 0.6667, 0.1667, 0.123], ["C", 0.8333, 0.5, 0.123], ["C", 0.0, 0.8333, 0.123], ["C", 0.0, 0.3333, 0.123], ["Si", 0.1667, 0.6667, 0.1639], ["Si", 0.3333, 0.0, 0.1639], ["Si", 0.1667, 0.1667, 0.1639], ["Si", 0.3333, 0.5, 0.1639], ["Si", 0.5, 0.8333, 0.1639], ["Si", 0.5, 0.3333, 0.1639], ["Si", 0.6667, 0.6667, 0.1639], ["Si", 0.8333, 0.0, 0.1639], ["Si", 0.6667, 0.1667, 0.1639], ["Si", 0.8333, 0.5, 0.1639], ["Si", 0.0, 0.8333, 0.1639], ["Si", 0.0, 0.3333, 0.1639], ["C", 1.0, 0.5, 0.1775], ["C", 0.1667, 0.8333, 0.1775], ["C", 0.0, 0.0, 0.1775], ["C", 0.1667, 0.3333, 0.1775], ["C", 0.3333, 0.6667, 0.1775], ["C", 0.3333, 0.1667, 0.1775], ["C", 0.5, 0.5, 0.1775], ["C", 0.6667, 0.8333, 0.1775], ["C", 0.5, 1.0, 0.1775], ["C", 0.6667, 0.3333, 0.1775], ["C", 0.8333, 0.6667, 0.1775], ["C", 0.8333, 0.1667, 0.1775], ["Si", 1.0, 0.5, 0.2185], ["Si", 0.1667, 0.8333, 0.2185], ["Si", 0.0, 0.0, 0.2185], ["Si", 0.1667, 0.3333, 0.2185], ["Si", 0.3333, 0.6667, 0.2185], ["Si", 0.3333, 0.1667, 0.2185], ["Si", 0.5, 0.5, 0.2185], ["Si", 0.6667, 0.8333, 0.2185], ["Si", 0.5, 1.0, 0.2185], ["Si", 0.6667, 0.3333, 0.2185], ["Si", 0.8333, 0.6667, 0.2185], ["Si", 0.8333, 0.1667, 0.2185], ["C", 0.1667, 0.6667, 0.2322], ["C", 0.3333, 0.0, 0.2322], ["C", 0.1667, 0.1667, 0.2322], ["C", 0.3333, 0.5, 0.2322], ["C", 0.5, 0.8333, 0.2322], ["C", 0.5, 0.3333, 0.2322], ["C", 0.6667, 0.6667, 0.2322], ["C", 0.8333, 0.0, 0.2322], ["C", 0.6667, 0.1667, 0.2322], ["C", 0.8333, 0.5, 0.2322], ["C", 0.0, 0.8333, 0.2322], ["C", 0.0, 0.3333, 0.2322], ["H", 0.1667, 0.6667, 0.2554], ["H", 0.3333, 0.0, 0.2554], ["H", 0.1667, 0.1667, 0.2554], ["H", 0.3333, 0.5, 0.2554], ["H", 0.5, 0.8333, 0.2554], ["H", 0.5, 0.3333, 0.2554], ["H", 0.6667, 0.6667, 0.2554], ["H", 0.8333, 0.0, 0.2554], ["H", 0.6667, 0.1667, 0.2554], ["H", 0.8333, 0.5, 0.2554], ["H", 0.0, 0.8333, 0.2554], ["H", 0.0, 0.3333, 0.2554], ["O", 0.2226, 0.2276, 0.6802], ["O", 0.2791, 0.0151, 0.6755], ["O", 0.4931, 0.5002, 0.9657], ["O", 0.6588, 0.5113, 0.7086], ["O", 0.8298, 0.1595, 0.9658], ["O", 0.3144, 0.5771, 0.8628], ["Si", 0.0364, 0.3949, 0.7372], ["O", 0.88, 0.8263, 0.9266], ["N", 0.9078, 0.5213, 0.9182], ["O", 0.1682, 0.3798, 0.9618], ["Si", 0.5719, 0.9175, 0.7965], ["O", 0.7354, 0.4299, 0.8681], ["Si", 0.2494, 0.1145, 0.8415], ["O", 0.3629, 0.0366, 0.7668], ["O", 0.0115, 0.8015, 0.6741], ["Si", 0.835, 0.2287, 0.6966], ["Si", 0.8875, 0.7958, 0.6527], ["O", 0.5205, 0.0258, 0.6302], ["Si", 0.0881, 0.4465, 0.9392], ["Si", 0.4213, 0.9539, 0.8512], ["Si", 0.2169, 0.6328, 0.8796], ["O", 0.6778, 0.6847, 0.7836], ["O", 0.9518, 0.7129, 0.8729], ["O", 0.0801, 0.0736, 0.7252], ["O", 0.0395, 0.5296, 0.866], ["O", 0.0021, 0.4642, 0.6312], ["O", 0.1411, 0.3185, 0.6291], ["O", 0.2487, 0.7622, 0.677], ["O", 0.9413, 0.291, 0.764], ["Si", 0.951, 0.9488, 0.7447], ["O", 0.3772, 0.3484, 0.9187], ["O", 0.1282, 0.8596, 0.9613], ["O", 0.5137, 0.5423, 0.6316], ["O", 0.1571, 0.0559, 0.9216], ["O", 0.9198, 0.3858, 0.7131], ["O", 0.0914, 0.9956, 0.8563], ["Si", 0.7281, 0.8328, 0.9319], ["Si", 0.6865, 0.675, 0.7082], ["Si", 0.4004, 0.714, 0.9303], ["O", 0.6904, 0.1801, 0.6773], ["O", 0.3357, 0.1864, 0.9649], ["O", 0.141, 0.3407, 0.724], ["Si", 0.6681, 0.1682, 0.6426], ["O", 0.5044, 0.0248, 0.9651], ["Ta", 0.3195, 0.4649, 0.8327], ["O", 0.3598, 0.6928, 0.9645], ["O", 0.5954, 0.2868, 0.8105], ["O", 0.888, 0.024, 0.7673], ["Si", 0.1723, 0.5917, 0.7852], ["Si", 0.0642, 0.3764, 0.6516], ["O", 0.0343, 0.8767, 0.7619], ["Si", 0.6339, 0.7438, 0.7548], ["O", 0.6532, 0.8663, 0.8191], ["Si", 0.5305, 0.3446, 0.715], ["O", 0.1048, 0.3543, 0.836], ["N", 0.6024, 0.2826, 0.7399], ["Si", 0.7852, 0.5075, 0.9422], ["N", 0.3949, 0.0996, 0.8518], ["Si", 0.9836, 0.8257, 0.8466], ["O", 0.6575, 0.5087, 0.9225], ["N", 0.545, 0.6826, 0.9212], ["Si", 0.8912, 0.548, 0.8842], ["Ta", 0.6318, 0.2481, 0.8484], ["O", 0.0327, 0.5187, 0.8072], ["Si", 0.511, 0.5068, 0.9309], ["Si", 0.5151, 0.0461, 0.9304], ["Ta", 0.1824, 0.9091, 0.7869], ["O", 0.0728, 0.8033, 0.8206], ["Si", 0.3339, 0.1806, 0.6665], ["N", 0.7915, 0.8118, 0.7322], ["O", 0.783, 0.9947, 0.9187], ["O", 0.9588, 0.9467, 0.6324], ["O", 0.0189, 0.502, 0.9648], ["O", 0.8323, 0.6411, 0.9661], ["O", 0.1705, 0.8393, 0.6293], ["O", 0.8279, 0.2911, 0.8378], ["O", 0.6485, 0.8263, 0.628], ["O", 0.6895, 0.8398, 0.9658], ["O", 0.8388, 0.6664, 0.6288], ["Si", 0.5838, 0.6933, 0.6511], ["O", 0.5398, 0.8146, 0.7677], ["O", 0.1874, 0.4974, 0.6721], ["O", 0.3202, 0.6756, 0.6284], ["O", 0.8033, 0.1598, 0.6275], ["O", 0.2971, 0.8029, 0.8678], ["O", 0.6676, 0.3106, 0.6295], ["O", 0.5393, 0.6437, 0.7274], ["O", 0.1324, 0.55, 0.7515], ["O", 0.8226, 0.777, 0.8345], ["O", 0.3376, 0.1876, 0.6314], ["O", 0.4427, 0.9168, 0.8165], ["Ta", 0.5534, 0.1818, 0.7734], ["O", 0.7931, 0.1098, 0.7227], ["Si", 0.0388, 0.9277, 0.9429], ["Si", 0.1779, 0.8536, 0.6643], ["N", 0.6693, 0.0845, 0.7792], ["O", 0.9978, 0.0129, 0.9668], ["O", 0.4544, 0.8793, 0.9192], ["O", 0.6979, 0.3624, 0.964], ["O", 0.3681, 0.3052, 0.7281], ["Si", 0.3047, 0.6602, 0.6634], ["Si", 0.2039, 0.2373, 0.7151], ["Si", 0.3225, 0.1815, 0.93], ["O", 0.2304, 0.7613, 0.7828], ["O", 0.3051, 0.2881, 0.8445], ["O", 0.4246, 0.1192, 0.9181], ["O", 0.5287, 0.5807, 0.8302], ["N", 0.2248, 0.5914, 0.9157], ["N", 0.73, 0.7374, 0.6729], ["Si", 0.9944, 0.4131, 0.8349], ["O", 0.4651, 0.6953, 0.6728], ["O", 0.975, 0.2979, 0.9208], ["O", 0.6799, 0.16, 0.9204], ["O", 0.9562, 0.2464, 0.6729], ["Si", 0.8231, 0.1548, 0.9308], ["Si", 0.6726, 0.7242, 0.8176], ["Si", 0.8189, 0.1246, 0.7583], ["O", 0.2201, 0.0829, 0.8068], ["O", 0.5944, 0.0567, 0.8609], ["O", 0.2883, 0.5451, 0.7976], ["O", 0.4898, 0.2764, 0.682]]}, "structure_after_r2scan": {"lattice_angstrom": [[9.228, 5.328, 0.0], [-9.228, 5.328, 0.0], [0.0, 0.0, 46.084]], "sites_fractional": [["Si", 0.9984, 0.489, 0.5959], ["Si", 0.1654, 0.8297, 0.5941], ["Si", 0.9899, 0.985, 0.597], ["Si", 0.1608, 0.3251, 0.5939], ["Si", 0.3282, 0.6636, 0.5938], ["Si", 0.3323, 0.1661, 0.596], ["Si", 0.501, 0.5039, 0.5959], ["Si", 0.6619, 0.8293, 0.5933], ["Si", 0.5001, 0.9996, 0.5945], ["Si", 0.6652, 0.3283, 0.5945], ["Si", 0.8336, 0.6613, 0.5933], ["Si", 0.8275, 0.1611, 0.5924], ["C", 0.1612, 0.6608, 0.5812], ["C", 0.3326, 0.9992, 0.5819], ["C", 0.161, 0.1571, 0.5828], ["C", 0.3305, 0.4959, 0.5818], ["C", 0.496, 0.8309, 0.5809], ["C", 0.4992, 0.3342, 0.5827], ["C", 0.6668, 0.6646, 0.5805], ["C", 0.831, 0.9951, 0.5814], ["C", 0.663, 0.1634, 0.5791], ["C", 0.8332, 0.494, 0.5818], ["C", 0.9992, 0.829, 0.5806], ["C", 0.9967, 0.3268, 0.58], ["Si", 0.1649, 0.6651, 0.5402], ["Si", 0.3335, 0.0003, 0.5404], ["Si", 0.165, 0.1639, 0.5408], ["Si", 0.3331, 0.4993, 0.5404], ["Si", 0.4992, 0.8333, 0.5399], ["Si", 0.4999, 0.3339, 0.5407], ["Si", 0.6665, 0.6661, 0.5399], ["Si", 0.8336, 0.9991, 0.5401], ["Si", 0.6657, 0.1661, 0.5393], ["Si", 0.8337, 0.4987, 0.5403], ["Si", 0.0001, 0.8332, 0.54], ["Si", 0.9994, 0.3326, 0.5396], ["C", 0.1667, 0.5, 0.5265], ["C", 0.3333, 0.8333, 0.5265], ["C", 0.1667, 1.0, 0.5265], ["C", 0.3333, 0.3333, 0.5265], ["C", 0.5, 0.6667, 0.5265], ["C", 0.5, 0.1667, 0.5265], ["C", 0.6667, 0.5, 0.5265], ["C", 0.8333, 0.8333, 0.5265], ["C", 0.6667, 1.0, 0.5265], ["C", 0.8333, 0.3333, 0.5265], ["C", 0.0, 0.6667, 0.5265], ["C", 0.0, 0.1667, 0.5265], ["Si", 0.1667, 0.5, 0.4854], ["Si", 0.3333, 0.8333, 0.4854], ["Si", 0.1667, 1.0, 0.4854], ["Si", 0.3333, 0.3333, 0.4854], ["Si", 0.5, 0.6667, 0.4854], ["Si", 0.5, 0.1667, 0.4854], ["Si", 0.6667, 0.5, 0.4854], ["Si", 0.8333, 0.8333, 0.4854], ["Si", 0.6667, 1.0, 0.4854], ["Si", 0.8333, 0.3333, 0.4854], ["Si", 0.0, 0.6667, 0.4854], ["Si", 0.0, 0.1667, 0.4854], ["C", 0.1667, 0.6667, 0.4717], ["C", 0.3333, 0.0, 0.4717], ["C", 0.1667, 0.1667, 0.4717], ["C", 0.3333, 0.5, 0.4717], ["C", 0.5, 0.8333, 0.4717], ["C", 0.5, 0.3333, 0.4717], ["C", 0.6667, 0.6667, 0.4717], ["C", 0.8333, 0.0, 0.4717], ["C", 0.6667, 0.1667, 0.4717], ["C", 0.8333, 0.5, 0.4717], ["C", 0.0, 0.8333, 0.4717], ["C", 0.0, 0.3333, 0.4717], ["Si", 0.1667, 0.6667, 0.4307], ["Si", 0.3333, 0.0, 0.4307], ["Si", 0.1667, 0.1667, 0.4307], ["Si", 0.3333, 0.5, 0.4307], ["Si", 0.5, 0.8333, 0.4307], ["Si", 0.5, 0.3333, 0.4307], ["Si", 0.6667, 0.6667, 0.4307], ["Si", 0.8333, 0.0, 0.4307], ["Si", 0.6667, 0.1667, 0.4307], ["Si", 0.8333, 0.5, 0.4307], ["Si", 0.0, 0.8333, 0.4307], ["Si", 0.0, 0.3333, 0.4307], ["C", 1.0, 0.5, 0.4172], ["C", 0.1667, 0.8333, 0.4172], ["C", 0.0, 0.0, 0.4172], ["C", 0.1667, 0.3333, 0.4172], ["C", 0.3333, 0.6667, 0.4172], ["C", 0.3333, 0.1667, 0.4172], ["C", 0.5, 0.5, 0.4172], ["C", 0.6667, 0.8333, 0.4172], ["C", 0.5, 1.0, 0.4172], ["C", 0.6667, 0.3333, 0.4172], ["C", 0.8333, 0.6667, 0.4172], ["C", 0.8333, 0.1667, 0.4172], ["Si", 1.0, 0.5, 0.3761], ["Si", 0.1667, 0.8333, 0.3761], ["Si", 0.0, 0.0, 0.3761], ["Si", 0.1667, 0.3333, 0.3761], ["Si", 0.3333, 0.6667, 0.3761], ["Si", 0.3333, 0.1667, 0.3761], ["Si", 0.5, 0.5, 0.3761], ["Si", 0.6667, 0.8333, 0.3761], ["Si", 0.5, 1.0, 0.3761], ["Si", 0.6667, 0.3333, 0.3761], ["Si", 0.8333, 0.6667, 0.3761], ["Si", 0.8333, 0.1667, 0.3761], ["C", 0.1667, 0.6667, 0.3624], ["C", 0.3333, 0.0, 0.3624], ["C", 0.1667, 0.1667, 0.3624], ["C", 0.3333, 0.5, 0.3624], ["C", 0.5, 0.8333, 0.3624], ["C", 0.5, 0.3333, 0.3624], ["C", 0.6667, 0.6667, 0.3624], ["C", 0.8333, 0.0, 0.3624], ["C", 0.6667, 0.1667, 0.3624], ["C", 0.8333, 0.5, 0.3624], ["C", 0.0, 0.8333, 0.3624], ["C", 0.0, 0.3333, 0.3624], ["H", 0.1667, 0.6667, 0.3392], ["H", 0.3333, 0.0, 0.3392], ["H", 0.1667, 0.1667, 0.3392], ["H", 0.3333, 0.5, 0.3392], ["H", 0.5, 0.8333, 0.3392], ["H", 0.5, 0.3333, 0.3392], ["H", 0.6667, 0.6667, 0.3392], ["H", 0.8333, 0.0, 0.3392], ["H", 0.6667, 0.1667, 0.3392], ["H", 0.8333, 0.5, 0.3392], ["H", 0.0, 0.8333, 0.3392], ["H", 0.0, 0.3333, 0.3392], ["Si", 0.0059, 0.502, 0.0004], ["Si", 0.1592, 0.8403, 0.9972], ["Si", 0.0, 0.0056, 0.002], ["Si", 0.1677, 0.3432, 0.998], ["Si", 0.3406, 0.6756, 0.9999], ["Si", 0.3353, 0.1731, 0.0001], ["Si", 0.5003, 0.502, 0.0007], ["Si", 0.6731, 0.8362, 0.0009], ["Si", 0.5016, 0.0065, 0.0003], ["Si", 0.6741, 0.3398, 0.9997], ["Si", 0.8336, 0.6624, 0.0009], ["Si", 0.833, 0.1674, 0.001], ["C", 0.1703, 0.6753, 0.0116], ["C", 0.3307, 0.0021, 0.0123], ["C", 0.1692, 0.175, 0.0129], ["C", 0.3345, 0.5052, 0.0133], ["C", 0.5058, 0.8403, 0.0133], ["C", 0.504, 0.3367, 0.0134], ["C", 0.6681, 0.667, 0.0138], ["C", 0.8343, 0.0034, 0.0149], ["C", 0.6679, 0.1708, 0.0136], ["C", 0.8393, 0.5013, 0.0146], ["C", 0.9969, 0.835, 0.0138], ["C", 0.0009, 0.3344, 0.0138], ["Si", 0.1673, 0.669, 0.0538], ["Si", 0.332, 0.9996, 0.054], ["Si", 0.1672, 0.1691, 0.0543], ["Si", 0.333, 0.5004, 0.0543], ["Si", 0.5011, 0.8346, 0.0545], ["Si", 0.5009, 0.3337, 0.0544], ["Si", 0.6669, 0.6665, 0.0547], ["Si", 0.8333, 0.0004, 0.0552], ["Si", 0.6669, 0.1677, 0.0546], ["Si", 0.8344, 0.4997, 0.0549], ["Si", 0.9995, 0.8331, 0.0546], ["Si", 0.0002, 0.3332, 0.0545], ["C", 0.1667, 0.5, 0.0682], ["C", 0.3333, 0.8333, 0.0682], ["C", 0.1667, 1.0, 0.0682], ["C", 0.3333, 0.3333, 0.0682], ["C", 0.5, 0.6667, 0.0682], ["C", 0.5, 0.1667, 0.0682], ["C", 0.6667, 0.5, 0.0682], ["C", 0.8333, 0.8333, 0.0682], ["C", 0.6667, 1.0, 0.0682], ["C", 0.8333, 0.3333, 0.0682], ["C", 0.0, 0.6667, 0.0682], ["C", 0.0, 0.1667, 0.0682], ["Si", 0.1667, 0.5, 0.1093], ["Si", 0.3333, 0.8333, 0.1093], ["Si", 0.1667, 1.0, 0.1093], ["Si", 0.3333, 0.3333, 0.1093], ["Si", 0.5, 0.6667, 0.1093], ["Si", 0.5, 0.1667, 0.1093], ["Si", 0.6667, 0.5, 0.1093], ["Si", 0.8333, 0.8333, 0.1093], ["Si", 0.6667, 1.0, 0.1093], ["Si", 0.8333, 0.3333, 0.1093], ["Si", 0.0, 0.6667, 0.1093], ["Si", 0.0, 0.1667, 0.1093], ["C", 0.1667, 0.6667, 0.123], ["C", 0.3333, 0.0, 0.123], ["C", 0.1667, 0.1667, 0.123], ["C", 0.3333, 0.5, 0.123], ["C", 0.5, 0.8333, 0.123], ["C", 0.5, 0.3333, 0.123], ["C", 0.6667, 0.6667, 0.123], ["C", 0.8333, 0.0, 0.123], ["C", 0.6667, 0.1667, 0.123], ["C", 0.8333, 0.5, 0.123], ["C", 0.0, 0.8333, 0.123], ["C", 0.0, 0.3333, 0.123], ["Si", 0.1667, 0.6667, 0.1639], ["Si", 0.3333, 0.0, 0.1639], ["Si", 0.1667, 0.1667, 0.1639], ["Si", 0.3333, 0.5, 0.1639], ["Si", 0.5, 0.8333, 0.1639], ["Si", 0.5, 0.3333, 0.1639], ["Si", 0.6667, 0.6667, 0.1639], ["Si", 0.8333, 0.0, 0.1639], ["Si", 0.6667, 0.1667, 0.1639], ["Si", 0.8333, 0.5, 0.1639], ["Si", 0.0, 0.8333, 0.1639], ["Si", 0.0, 0.3333, 0.1639], ["C", 1.0, 0.5, 0.1775], ["C", 0.1667, 0.8333, 0.1775], ["C", 0.0, 0.0, 0.1775], ["C", 0.1667, 0.3333, 0.1775], ["C", 0.3333, 0.6667, 0.1775], ["C", 0.3333, 0.1667, 0.1775], ["C", 0.5, 0.5, 0.1775], ["C", 0.6667, 0.8333, 0.1775], ["C", 0.5, 1.0, 0.1775], ["C", 0.6667, 0.3333, 0.1775], ["C", 0.8333, 0.6667, 0.1775], ["C", 0.8333, 0.1667, 0.1775], ["Si", 1.0, 0.5, 0.2185], ["Si", 0.1667, 0.8333, 0.2185], ["Si", 0.0, 0.0, 0.2185], ["Si", 0.1667, 0.3333, 0.2185], ["Si", 0.3333, 0.6667, 0.2185], ["Si", 0.3333, 0.1667, 0.2185], ["Si", 0.5, 0.5, 0.2185], ["Si", 0.6667, 0.8333, 0.2185], ["Si", 0.5, 1.0, 0.2185], ["Si", 0.6667, 0.3333, 0.2185], ["Si", 0.8333, 0.6667, 0.2185], ["Si", 0.8333, 0.1667, 0.2185], ["C", 0.1667, 0.6667, 0.2322], ["C", 0.3333, 0.0, 0.2322], ["C", 0.1667, 0.1667, 0.2322], ["C", 0.3333, 0.5, 0.2322], ["C", 0.5, 0.8333, 0.2322], ["C", 0.5, 0.3333, 0.2322], ["C", 0.6667, 0.6667, 0.2322], ["C", 0.8333, 0.0, 0.2322], ["C", 0.6667, 0.1667, 0.2322], ["C", 0.8333, 0.5, 0.2322], ["C", 0.0, 0.8333, 0.2322], ["C", 0.0, 0.3333, 0.2322], ["H", 0.1667, 0.6667, 0.2554], ["H", 0.3333, 0.0, 0.2554], ["H", 0.1667, 0.1667, 0.2554], ["H", 0.3333, 0.5, 0.2554], ["H", 0.5, 0.8333, 0.2554], ["H", 0.5, 0.3333, 0.2554], ["H", 0.6667, 0.6667, 0.2554], ["H", 0.8333, 0.0, 0.2554], ["H", 0.6667, 0.1667, 0.2554], ["H", 0.8333, 0.5, 0.2554], ["H", 0.0, 0.8333, 0.2554], ["H", 0.0, 0.3333, 0.2554], ["O", 0.2271, 0.2167, 0.68], ["O", 0.28, 0.004, 0.6752], ["O", 0.4944, 0.4964, 0.9657], ["O", 0.6658, 0.4906, 0.7078], ["O", 0.8277, 0.1557, 0.9659], ["O", 0.3171, 0.541, 0.8653], ["Si", 0.0406, 0.3738, 0.7379], ["O", 0.8812, 0.822, 0.9267], ["N", 0.9072, 0.5088, 0.9188], ["O", 0.1669, 0.3713, 0.9623], ["Si", 0.5797, 0.8947, 0.7956], ["O", 0.7436, 0.4039, 0.8677], ["Si", 0.2609, 0.0876, 0.8416], ["O", 0.3684, 0.0069, 0.7648], ["O", 0.0108, 0.7927, 0.6741], ["Si", 0.8394, 0.2168, 0.6965], ["Si", 0.8879, 0.7885, 0.6525], ["O", 0.522, 0.0229, 0.6304], ["Si", 0.0885, 0.4382, 0.9399], ["Si", 0.432, 0.9279, 0.8508], ["Si", 0.223, 0.6067, 0.8798], ["O", 0.6821, 0.6579, 0.7836], ["O", 0.9596, 0.6885, 0.8717], ["O", 0.0858, 0.052, 0.7244], ["O", 0.0442, 0.5019, 0.8668], ["O", 0.0043, 0.4604, 0.6314], ["O", 0.1429, 0.3138, 0.629], ["O", 0.2462, 0.7514, 0.6772], ["O", 0.945, 0.2677, 0.7643], ["Si", 0.9571, 0.9263, 0.744], ["O", 0.3788, 0.3446, 0.9187], ["O", 0.1284, 0.8567, 0.9615], ["O", 0.5131, 0.536, 0.6315], ["O", 0.1575, 0.0531, 0.9217], ["O", 0.9245, 0.3704, 0.7143], ["O", 0.1009, 0.9708, 0.8556], ["Si", 0.729, 0.8279, 0.9321], ["Si", 0.6918, 0.6541, 0.7075], ["Si", 0.4012, 0.7088, 0.9308], ["O", 0.6949, 0.1737, 0.6775], ["O", 0.3354, 0.1828, 0.9651], ["O", 0.143, 0.3183, 0.7243], ["Si", 0.6698, 0.1649, 0.6428], ["O", 0.5036, 0.0204, 0.9652], ["Ta", 0.3268, 0.4377, 0.8339], ["O", 0.3605, 0.6898, 0.9648], ["O", 0.6005, 0.2575, 0.8106], ["O", 0.8941, 0.0024, 0.7663], ["Si", 0.18, 0.5661, 0.7865], ["Si", 0.0657, 0.3709, 0.6513], ["O", 0.0414, 0.856, 0.7613], ["Si", 0.6396, 0.7174, 0.7546], ["O", 0.6596, 0.8433, 0.8184], ["Si", 0.5349, 0.3251, 0.7147], ["O", 0.1127, 0.3272, 0.8366], ["N", 0.6047, 0.2609, 0.74], ["Si", 0.7855, 0.5012, 0.9424], ["N", 0.4041, 0.0713, 0.8528], ["Si", 0.9902, 0.802, 0.8457], ["O", 0.6593, 0.5038, 0.9223], ["N", 0.5462, 0.6786, 0.9215], ["Si", 0.896, 0.5258, 0.8843], ["Ta", 0.6405, 0.2208, 0.8484], ["O", 0.0401, 0.4929, 0.8083], ["Si", 0.5132, 0.5028, 0.9309], ["Si", 0.5132, 0.04, 0.9306], ["Ta", 0.1897, 0.883, 0.786], ["O", 0.0763, 0.7789, 0.8193], ["Si", 0.3368, 0.1693, 0.666], ["N", 0.797, 0.7873, 0.7322], ["O", 0.7839, 0.9898, 0.919], ["O", 0.9585, 0.9404, 0.6325], ["O", 0.0212, 0.4974, 0.9651], ["O", 0.8334, 0.6362, 0.966], ["O", 0.1697, 0.8317, 0.6292], ["O", 0.8354, 0.2618, 0.838], ["O", 0.6498, 0.8206, 0.6286], ["O", 0.6904, 0.8364, 0.9658], ["O", 0.8404, 0.6605, 0.6285], ["Si", 0.584, 0.6858, 0.6512], ["O", 0.5461, 0.7888, 0.7674], ["O", 0.189, 0.489, 0.6723], ["O", 0.3211, 0.6697, 0.6287], ["O", 0.8046, 0.157, 0.6276], ["O", 0.3084, 0.773, 0.8661], ["O", 0.6693, 0.3075, 0.6298], ["O", 0.5448, 0.6187, 0.7272], ["O", 0.141, 0.526, 0.7528], ["O", 0.8291, 0.7558, 0.8343], ["O", 0.3393, 0.1801, 0.6312], ["O", 0.4528, 0.898, 0.8156], ["Ta", 0.5555, 0.155, 0.7729], ["O", 0.8001, 0.0933, 0.7216], ["Si", 0.0398, 0.9248, 0.943], ["Si", 0.1765, 0.8431, 0.6641], ["N", 0.6739, 0.0597, 0.7778], ["O", 0.9977, 0.0094, 0.9668], ["O", 0.4506, 0.8729, 0.9193], ["O", 0.6973, 0.3578, 0.9642], ["O", 0.3725, 0.285, 0.7281], ["Si", 0.3056, 0.652, 0.6635], ["Si", 0.208, 0.2177, 0.715], ["Si", 0.3228, 0.1779, 0.9304], ["O", 0.2394, 0.7359, 0.7841], ["O", 0.3149, 0.2606, 0.8447], ["O", 0.4239, 0.1145, 0.9184], ["O", 0.5366, 0.559, 0.8312], ["N", 0.2272, 0.5802, 0.9165], ["N", 0.7297, 0.7242, 0.6728], ["Si", 0.0015, 0.3852, 0.8358], ["O", 0.4659, 0.6876, 0.6732], ["O", 0.9753, 0.2906, 0.9211], ["O", 0.6782, 0.1524, 0.9201], ["O", 0.9598, 0.239, 0.6724], ["Si", 0.8223, 0.1492, 0.9311], ["Si", 0.6783, 0.7008, 0.8176], ["Si", 0.8241, 0.1023, 0.7573], ["O", 0.2383, 0.0575, 0.8066], ["O", 0.6046, 0.0293, 0.8605], ["O", 0.2965, 0.5216, 0.7993], ["O", 0.4927, 0.2599, 0.6816]]}, "definitions": "The barrier for holes is the channel's valence edge less the insulator's, and that for electrons is the insulator's conduction edge less the channel's. By our own rule, the glass's valence edge passes over one filled level for every 20 anions, which in oxides usually puts it 0.2 to 0.7 eV under the highest, and with nitrogen can put it further. Its conduction edge passes over up to as many empty levels that are spread over fewer than ten atoms.", "run_times": ["r²SCAN and HSE06 on the channel's crystal (8 atoms): 8 s on 16 vCPUs (Intel Xeon).", "melt, quench and vibrations of the glass with PET-MAD, 6 runs (115 atoms): 2,370 to 4,252 s each on 4 vCPUs (AMD EPYC).", "r²SCAN relaxation of the glass in the DFT code, 6 runs (115 atoms): 132 to 365 s each on 16 vCPUs (AMD EPYC, Intel Xeon).", "levels of the glass in the DFT code, once with HSE06 and twice with dielectric-dependent PBE0, 6 runs (115 atoms): 312 to 806 s each on 16 vCPUs (AMD EPYC, Intel Xeon).", "melt and quench of the insulator on the channel with PET-MAD, 10 runs (289 atoms): 1,207 to 1,641 s each on 16 vCPUs (AMD EPYC, Intel Xeon).", "r²SCAN relaxation of the stack in the DFT code, 10 runs (385 atoms): 187 to 499 s each on 16 vCPUs (AMD EPYC, Intel Xeon)."]}